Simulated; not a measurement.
{"formula": "Sc5Co4Zn", "space_group": "P4/mmm", "property": "magnetocrystalline anisotropy and orbital moments", "method": {"name": "r²SCAN with spin–orbit coupling, in the projected form, by second variation, summed by tetrahedra", "program": "dft", "known_error": "On 20 ferromagnetic metals in our tests, given their measured structures and orders, it had the measured easy direction for 16 and the anisotropy constant within a factor of two for 10, but another order can reverse its sign. r²SCAN has no unique form for spins that can tilt. On 60 random magnets with small cells, in the DFT code but with smearing, older PAW data and coarser k-meshes, the spin–orbit part in its multicollinear form, which we trust less, differed from the projected form's by a median of 21%, and had the other sign for 6. In the projected form, second variation came within 10% of self-consistent runs for 56 of the 58 of those that had both."}, "notes": ["The anisotropy is for 0 K, and includes the dipolar energy. We haven't tested the orbital moments against measurements.", "The remaining notes are on the crystal's structure and ground state.", "r²SCAN puts the magnetic metals Cr, Fe and Co too low in energy beside many of their compounds, so one that has been made can seem unstable, most of all where that element is among its competing phases.", "r²SCAN can give a metal moments that are too large, or that the real one lacks, and can choose the wrong order."], "structure": {"cell": {"a": 3.167, "c": 16.107}, "sites": [["Sc", "1a", 0, 0, 0], ["Sc", "2g", 0, 0, 0.193], ["Sc", "2g", 0, 0, 0.3856], ["Co", "2h", 0.5, 0.5, 0.0973], ["Co", "2h", 0.5, 0.5, 0.2938], ["Zn", "1d", 0.5, 0.5, 0.5]], "relaxed_in": "r²SCAN", "starting_structure": "a calculated one from the Open Quantum Materials Database"}, "values": {"anisotropy_constant_MJ_per_m3": -0.037, "anisotropy_energy_meV_per_magnetic_atom": -0.0094, "easy_plane_at_right_angles_to": "c", "direction_is_clear_of_the_k_point_error": true, "orbital_moments_μB": {"spins along c": {"Sc1": -0.009, "Sc2": -0.009, "Sc3": -0.006, "Co1": 0.041, "Co2": 0.044}, "spins along a": {"Sc1": -0.01, "Sc2": -0.009, "Sc3": -0.005, "Co1": 0.04, "Co2": 0.045}}}, "ground_state": {"method": "r²SCAN", "program": "dft", "energy_above_hull_meV_per_atom": 4, "magnetic_order": "antiferromagnetic"}, "notes_on_the_results": {"notes": ["In the calculated order, spins are parallel out to 6.33 Å, and opposed in all of the Co2–Co2 pairs at 6.64 Å and in none of the Co1–Co2 pairs at 7.05 Å. An element's sites are numbered as they come in the structure. The real crystal's pattern can be another.", "Spin–orbit coupling is added to the collinear state by second variation. In r²SCAN the spin moments within atomic spheres are Sc1 ±0.40, Sc2 ±0.37, Sc3 ±0.21, Co1 ±1.18, Co2 ±1.28 μB. The magnetic atoms are taken to be those of Co1 and Co2.", "The spins lie in the plane at right angles to c. Along c they cost 0.0094 meV per magnetic atom more, so K = −0.0373 MJ/m³, to within about 0.0039 from the k-points and how they are summed.", "In meV per magnetic atom, the energy along a less that along c is made of −0.0065 from spin–orbit coupling in second variation with smearing, −0.0013 from removing the smearing and −0.0017 from the dipolar fields between the atoms (without a sample's shape). Half the change in each element's spin–orbit energy is Sc +0.0023, Co −0.0075, Zn −0.0014. That splits what two elements cause together equally between them, and would add up to the first part if second order were exact.", "Orbital moments are means over a site's atoms, projected on orthogonalised (Löwdin) atomic orbitals, in second variation, and positive where parallel to the atom's spin.", "The dipolar part is summed over the spin density of the run without spin–orbit coupling. It leaves out each atom's field on itself, taking an atom to be all the points that lie nearest to it. With touching spheres as the atoms, it would be −0.0016 meV per magnetic atom, in place of −0.0017.", "In its projected form, r²SCAN sees the spin density only along the direction that is being tested, so a tilt of the spins away from that direction has no exchange field.", "The finest k-mesh has 1,296 points. The directions' energies are summed on it by tetrahedra, which have no smearing but converge more slowly with the k-mesh. The density, the spin and orbital moments and the elements' shares have a Gaussian smearing of 0.1 eV. The PAW data and the cutoff, of 561 eV, are the defaults of the DFT code."]}, "run_times": {"this_property": ["r²SCAN single point (20 atoms, 162 k-points, spin-polarised): 28 s on 8 vCPUs (Intel Xeon).", "NumPy and SciPy, dipolar sum over the spin density: 6 s on 8 vCPUs (Intel Xeon).", "r²SCAN single point with force-theorem magnetic anisotropy, continued from the converged state, 2 runs (20 atoms, 162 k-points, spin-polarised): 2.4 min and 7.7 min (1,296-point k-mesh for the non-self-consistent bands) on 8 vCPUs (Intel Xeon).", "Together these used 85 vCPU-minutes."]}}